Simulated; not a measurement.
{"formula": "Si2H6S", "space_group": "Pbcn", "property": "spin–orbit splittings at the band edges", "method": {"name": "r²SCAN with spin–orbit coupling", "program": "dft", "known_error": "In our tests on 11 semiconductors with no atom heavier than tellurium, r²SCAN's split-off energies were typically 5% under the measured ones (in Carrier and Wei, arXiv:cond-mat/0403409), while its gaps are usually too narrow, and its spin splittings have had only one test against measurement (Sakano et al., arXiv:1205.3005)."}, "notes": ["The bands, and so the gap, were made self-consistent with spin–orbit coupling, with no atom moved.", "The crystal has an inversion, which with time reversal keeps every level twofold, so no band's spins are split.", "The remaining notes are on the crystal's structure and ground state.", "In a crystal of molecules, the gap in r²SCAN+rVV10 was typically 35 to 45% narrower than by G₀W₀ in our tests."], "values": {"r²SCAN_gap_without_the_coupling_eV": 4.94, "r²SCAN_gap_with_the_coupling_eV": 4.94, "valence_top_at": "Γ", "conduction_bottom_at": "Γ", "valence_spin_splitting_meV": 0, "valence_spin_splitting_coefficient_α_eV_Å": 0, "conduction_spin_splitting_meV": 0, "conduction_spin_splitting_coefficient_α_eV_Å": 0}, "structure": {"cell": {"a": 7.829, "b": 14.474, "c": 8.618}, "sites": [["Si", "8d", 0.0773, 0.2178, 0.0095], ["Si", "8d", 0.2428, 0.4715, 0.4017], ["H", "8d", 0.0904, 0.1701, 0.4977], ["H", "8d", 0.0765, 0.0042, 0.8715], ["H", "8d", 0.0752, 0.2947, 0.1221], ["H", "8d", 0.1416, 0.4469, 0.9487], ["H", "8d", 0.1277, 0.2492, 0.8523], ["H", "8d", 0.1682, 0.4265, 0.2628], ["S", "8d", 0.2325, 0.377, 0.5946]], "relaxed_in": "r²SCAN+rVV10", "starting_structure": "a measured one from the Crystallography Open Database"}, "ground_state": {"method": "r²SCAN+rVV10", "program": "dft", "energy_above_hull_meV_per_atom": 0, "magnetic_order": "none"}, "notes_on_the_results": {"notes": ["Without the coupling, neither edge is a threefold level that lies clear of the other bands, so no split-off energy is given.", "The remaining notes are on the crystal's structure and ground state.", "Its volume ends 6% smaller than in the measured structure from which it began. The calculation leaves out thermal and zero-point expansion."]}, "run_times": {"this_property": ["r²SCAN single point, 2 runs (72 atoms): 8 s (12 k-points) and 17 s (48 k-points) on 16 vCPUs (AMD EPYC).", "r²SCAN single point with band energies, 3 runs (72 atoms, 12 k-points): from 9 s (bands at 8 k-points) to 25 s (bands at 50 k-points) on 16 vCPUs (AMD EPYC), summing to 51 s.", "r²SCAN+SOC single point with band energies (72 atoms, 12 k-points, with a search for the band edges over many further k-points): 25 s on 16 vCPUs (AMD EPYC).", "Together these used 27 vCPU-minutes."]}}